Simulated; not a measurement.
{"formula": "Ti3CoAl3Si2", "space_group": "P-62m", "property": "optical response and colour of a metal", "method": {"name": "r²SCAN", "program": "dft", "known_error": "In our tests on 21 metals, its reflectance near 633 nm missed the measured one by 4 percentage points in the median, but by 19 to 28 in copper, TiN and AuAl₂, and in an earlier test by 38 in VN."}, "notes": ["The spectrum is that of independent particles, without local fields or spin–orbit coupling. The free electrons' damping isn't calculated, but taken as 0.1 eV. The transitions between bands are smeared by 0.1 eV, and their lifetimes, which would smooth peaks and dips, are left out.", "A reflectance is a flat surface's at normal incidence, and the colour is that of its mirror reflection in daylight. They and ε are means over polarisations. The film is free-standing and has that mean ε, and the sunlight is AM1.5G. The sphere is far smaller than the wavelength, and a value for a range is a mean over photon energy.", "These are the figures of the magnetic order that is given, and can change much with that order. The plasma energy and colour can be far off if the moments are false.", "The lowest plasmon is taken as the first energy at which ε₁ rises through zero with an ε₂ under 2, or under 5 if that zero is sharp. The strongest peak of energy loss can lie far higher. Over 8 eV ε₁ often grazes zero, so the plasmon can be many eV wide, and another zero could have counted. Its energy hasn't been tested against measurement.", "The remaining notes are on the crystal's structure and ground state.", "r²SCAN puts the magnetic metals Cr, Fe and Co too low in energy beside many of their compounds, so one that has been made can seem unstable, most of all where that element is among its competing phases.", "r²SCAN can give a metal moments that are too large, or that the real one lacks, and can choose the wrong order."], "structure": {"cell": {"a": 6.426, "c": 3.662}, "sites": [["Ti", "3f", 0.4032, 0, 0], ["Co", "1a", 0, 0, 0], ["Al", "3g", 0.7572, 0, 0.5], ["Si", "2d", "1/3", "2/3", 0.5]], "relaxed_in": "r²SCAN", "starting_structure": "a calculated one from the Alexandria database"}, "values": {"unscreened_plasma_energy_of_free_electrons_eV": 2.74, "least_unscreened_plasma_energy_over_polarisations_eV": 2.64, "polarisation_of_plasmon_and_onset": "none, as they are those of the mean ε", "lowest_plasmon_eV": 17.97, "interband_onset_eV": null, "reflectance_percent": {"450 nm": 52, "550 nm": 51, "633 nm": 51, "650 nm": 51}, "permittivity_at_633_nm": {"ε1": 6.1, "ε2": 21}, "interband_ε2": {"0.5 eV": 31, "0.75 eV": 28, "1 eV": 35, "1.25 eV": 35, "1.5 eV": 26, "2 eV": 21, "3 eV": 16, "5 eV": 12}, "colour_CIELAB": {"L*": 77, "a*": -1, "b*": -1, "C*": 1}, "sunlight_absorbed_by_an_opaque_piece_percent": 46, "daylight_through_a_10_nm_film_percent": 21, "width_of_hyperbolic_range_eV": 0.0, "absorption_of_a_small_sphere_in_water_um2_per_um3": {"400 to 700 nm": 12, "700 to 1350 nm": 4.2}, "mean_interband_ε2_from_800_to_2500_nm": 31}, "ground_state": {"method": "r²SCAN", "program": "dft", "energy_above_hull_meV_per_atom": 79, "magnetic_order": "ferromagnetic"}, "notes_on_the_results": {"notes": ["The free electrons' plasma energy is 2.74 eV (2.6 across c and 2.9 along c). The mean ε₁ first rises through zero at 0.47 eV, but with an ε₂ of 39 that is too damped to count as a plasmon. The lowest zero that is sharp, or has little loss, is the plasmon at 17.97 eV.", "Up to 8 eV, the mean ε₂ of the transitions between bands has a local peak of 35 at 1.2 eV. It is already over 1 at 0.3 eV, the lowest energy that is looked at, so no onset is given. A clear window, in which it stays under 1 just above the plasmon, is looked for only where the plasmon lies under 5 eV.", "At 633 nm, depending on the polarisation, it reflects 52% across c and 49% along c, a contrast of 3 points.", "The absorption of a small sphere of it in water has no strong, clear peak between 0.5 and 5 eV, but rises to 42 μm² per μm³ by 5 eV. The sphere's plasmon needs ε₁ near −3.5 and a small ε₂.", "From 4.24 eV to 5.25 eV, ε₁ is negative for one polarisation and positive for another, and that is the widest of several such stretches. But to count as hyperbolic it has to be larger in size than ε₂ in both, and no such range is 0.05 eV wide. Within that stretch it comes nearest at 4.55 eV, where ε is 1.0 + 11i across c and −1.2 + 12i along c."]}, "run_times": {"this_property": ["r²SCAN single point with independent-particle optics (9 atoms, 896 k-points, 98 bands, k·p interpolation between the k-points, spin-polarised): 3.4 min on 4 vCPUs (Intel Xeon)."]}}